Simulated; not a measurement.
{"material": "amorphous In₁₂Te₇₁S₁₁Se₆", "nominal_atomic_percent": {"In": 12.0, "S": 11.0, "Se": 6.0, "Te": 71.0}, "how_its_cells_were_made": "A learned potential (a NEP) cooled 6 melts of about 100 atoms (starting temperature 1200 K) at 0.7 K/ps, under 0.3 GPa, and another, PET-MAD, annealed them. VASP, in r²SCAN+rVV10 without spin, then relaxed each glass's atoms and volume at 0 K. The melts were cooled under a load, which was chosen to bring six trial glasses near their measured densities. So fast a quench leaves more disorder than a real glass has, and the composition may really crystallise or unmix.", "caution": "Some of these results are doubtful; see the notes after them.", "cell": "Number 5 of 6. One cell's values scatter about the glass's.", "atoms_in_the_cell": {"In": 12, "S": 11, "Se": 6, "Te": 71}, "structure": {"method": "A learned potential's quench, last relaxed in r²SCAN+rVV10 by our DFT code.", "cubic_cell_side_angstrom": 15.012, "positions_angstrom": {"In": [[5.1, 11.35, 11.61], [12.18, 11.12, 13.16], [0.06, 2.96, 9.91], [14.16, 4.53, 13.33], [11.13, 7.23, 13.1], [14.02, 7.51, 10.81], [7.37, 8.18, 10.86], [2.92, 5.54, 11.23], [11.64, 1.32, 11.18], [11.82, 4.88, 10.18], [8.73, 11.13, 12.15], [7.29, 11.47, 8.76]], "S": [[1.2, 3.9, 12.03], [8.98, 9.85, 9.93], [14.07, 5.32, 9.34], [7.13, 12.83, 10.9], [11.99, 3.73, 12.4], [12.75, 2.2, 9.08], [11.45, 7.36, 10.61], [10.56, 12.85, 12.35], [4.62, 1.2, 3.87], [10.35, 9.53, 13.72], [13.76, 7.01, 13.33]], "Se": [[0.59, 0.59, 11.22], [4.72, 10.34, 9.19], [1.58, 2.55, 7.84], [2.17, 13.29, 14.0], [6.6, 9.63, 12.94], [13.47, 10.28, 10.96]], "Te": [[13.42, 12.37, 6.05], [10.09, 2.81, 6.81], [10.18, 0.24, 2.18], [4.94, 12.12, 3.67], [13.59, 14.84, 12.57], [10.51, 12.63, 1.27], [10.34, 3.59, 3.77], [10.47, 7.31, 7.41], [7.48, 6.21, 14.72], [5.67, 13.63, 7.14], [4.56, 4.97, 1.83], [1.69, 13.63, 5.75], [8.5, 5.93, 12.15], [14.43, 11.71, 14.75], [2.37, 6.04, 0.35], [13.12, 14.95, 7.72], [13.49, 0.51, 1.19], [10.49, 9.89, 3.32], [13.17, 3.4, 4.46], [7.83, 12.18, 0.42], [14.39, 6.68, 5.98], [4.82, 9.86, 5.51], [2.19, 2.28, 0.33], [7.37, 2.36, 6.56], [7.66, 6.96, 4.2], [0.68, 11.5, 11.24], [0.42, 10.54, 6.98], [0.92, 8.65, 4.74], [7.53, 10.03, 6.21], [2.19, 5.03, 7.33], [7.3, 4.26, 3.65], [7.4, 2.5, 14.84], [1.76, 7.92, 10.09], [10.6, 7.0, 4.72], [8.87, 1.83, 11.22], [2.12, 14.66, 1.26], [10.47, 3.32, 0.9], [14.56, 3.34, 0.85], [11.57, 13.57, 9.77], [3.26, 4.69, 4.53], [7.73, 0.41, 3.58], [13.15, 8.6, 7.64], [4.55, 0.84, 11.5], [7.81, 12.68, 4.96], [4.92, 9.15, 1.13], [2.29, 9.47, 12.46], [10.16, 6.11, 0.72], [9.31, 4.16, 9.18], [5.02, 3.82, 10.32], [1.11, 14.42, 8.55], [8.36, 0.26, 13.64], [3.77, 13.65, 9.41], [9.64, 13.27, 7.62], [13.52, 12.67, 2.15], [4.62, 13.62, 13.38], [12.7, 9.06, 1.73], [0.92, 5.86, 3.35], [2.2, 11.6, 3.21], [13.14, 6.4, 2.01], [7.98, 9.78, 2.02], [4.86, 2.78, 13.6], [2.14, 0.94, 4.21], [13.85, 0.8, 4.01], [4.96, 4.44, 7.57], [11.14, 10.95, 6.91], [4.14, 6.89, 13.35], [7.28, 0.41, 8.65], [2.24, 9.74, 1.0], [4.7, 7.5, 3.42], [5.36, 7.82, 8.97], [5.35, 14.76, 2.01]]}}, "density": {"method": "The volume that VASP's r²SCAN+rVV10 gave after the learned potential's quench.", "known_error": "It was about 4% under the measured density in 32 chalcogenide glasses and films.", "g_per_cm3": 5.53}, "thermal_conductivity": {"method": "Calculated by the harmonic theory of Allen and Feldman, in r²SCAN+rVV10 without spin, by our plane-wave PAW DFT code. That relaxed the cell's atoms again at its volume, to 0.003 eV/Å, and found its force constants by perturbation theory, at 300 eV and Γ. They were interpolated to 4×4×4 wavevectors. The long-ranged forces of the Born charges are left out in this cell, where the filled and empty levels at that k-point, which may be a defect's, lie within 0.5 eV, and the levels there are smeared by 0.05 eV. A mode's diffusivity sums its couplings to the others by the heat flux, and we gave that sum's delta function a Gaussian's standard deviation of 0.29 meV, which is four spacings of the lower half of the modes. The modes have Bose–Einstein statistics, and the structure is frozen at every temperature. Anharmonicity, the long free paths of sound waves, any electrons' heat and a film's interfaces are left out.", "known_error": "It usually reads low, and it failed its check on changes. For about 35 chalcogenide glasses and films at room temperature, it gave a median of about 0.75 of the measured value, and 0.6 to 1.15 for eight in ten. Most bulk selenides read about 0.7, as did Ge₂Sb₂Te₅, the best-measured film, while one laboratory's films and two Te-rich glasses mostly read high. It followed the changes among bulk Ge–Ga–Se glasses, but among like tellurides it did worse than assuming none. Other temperatures are unchecked, and many such glasses soften or crystallise below 600 K.", "at_300_k_w_per_m_k": 0.145, "along_x_y_and_z_at_300_k_w_per_m_k": [0.149, 0.15, 0.136], "by_temperature_w_per_m_k": {"100 K": 0.137, "150 K": 0.142, "200 K": 0.144, "250 K": 0.145, "300 K": 0.145, "400 K": 0.146, "500 K": 0.146, "600 K": 0.146}}, "notes_on_the_results": {"caution": ["Some or all of this glass's cells have partly unmixed, into domains about as wide as a cell. So the values can depend on the cell's size, and needn't be a uniform glass's. "]}, "run_times": ["r²SCAN+rVV10 relaxation, perturbation theory and Allen–Feldman sums in our DFT code (100 atoms): 3,308 s on 16 vCPUs (AMD EPYC)."]}